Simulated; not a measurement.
{"what": "the O 1s XPS line, atom by atom", "series": ["the O 1s line in this stack, by the atom's bonds and depth, with typical atoms of the commonest and the most unlike bondings", "the core lines of monoclinic HfO₂(010) between electrodes, by the electrode", "the O 1s line of O in each bonding at an interface, from that of the monoclinic HfO₂(010) there, by the stack"], "stack": "monoclinic HfO₂(010) between TiN(001) electrodes", "model": "The clean cell has 288 atoms and an area of 107 Å², with sides of 10.6 and 10.7 Å. It repeats the electrode and the oxide with no vacuum, so it's a shorted capacitor with two interfaces, whose outer planes of metal are 21.5 Å apart. The electrode is 5 atomic planes of rock-salt TiN(001). It's strained by +2.5% and −3.0% in the plane, to fit the oxide, which has r²SCAN's lattice. The oxide has its exact formula, with no further oxygen for the electrode. From interface 1 to 2, its planes of 8 cations have 12, 12, 16, 16, 16, 16, 13 and 11 O atoms before, between and after them. The electrode has drawn O outwards, so that the oxide's outer layers are rebuilt and have O vacancies of their own. The learned potential PET-MAD annealed its faces from 2200 K, with springs that kept the electrode whole and the layers from mixing. r²SCAN took the lowest of 3 such stacks, tried 14 local disturbances on it (none of the last round lowered it by over 0.06 eV), and relaxed its atoms and period. It is one model, and a real interface has many structures. ", "method": "XPS binding energies by ΔSCF in VASP 6.6.1, with plane waves to 420 eV and PAW potentials, in the meta-GGA r²SCAN, the meta-GGA LAK and the GGA PBEsol, each self-consistent. A binding energy is the total energy with one core electron taken from one atom, less the ground state's, with the atoms held. The valence electrons relax about the hole. The hole is spherical and has no spin, and the other core electrons are frozen, so there are no multiplets, spin–orbit splittings, satellites or widths. The structures were relaxed beforehand in our DFT code's r²SCAN. The runs have the one k-point (¼, ¼, 0), 0.2 eV of Gaussian smearing and no spin. The electron goes to the Fermi level, so the cell stays neutral. The hole's periodic images are removed by this study's own model of a Gaussian charge between grounded plates, with the oxide's calculated optical permittivity. The metal's electrons screen the hole, partly on its own atom, whose gain is counted in the bands within about 1 eV of the Fermi level. Holes are made only in the metal and within about 5.5 Å of it, since in so small a cell a further one and its images can pull the oxide's conduction band down to the Fermi level. The PAW files are Hf_sv_GW, N, O and Ti_sv. Where mixing didn't settle, a run went on by direct minimisation, and any error from FEXCP is that first try's.", "known_errors": "Against measurements, this study's HSE06 values (r²SCAN's at metals) were off on average by 0.32 eV (28.4%) in 55 shifts of atoms at interfaces or defects (with the right sign in 50 of the 51 of 0.3 eV or more), 0.33 eV (12.1%) in 16 shifts between layers (with the right sign in 16 of the 16 of 0.3 eV or more) and 0.42 eV (42% of a typical shift of 1 eV) in 38 lines counted from another element's or from a metal's Fermi level. Our marks are 25% with nine right signs in ten for each of the first two groups, and 0.5 eV for the third. By those, the first misses. Without GeO₂'s values, whose miss led us to change Ge's PAW file, the first group was 0.29 eV (26.6%) off, and the first misses. 49 more measured values have no calculated one. A measured peak's assignment to a bonding is itself often inferred, and some were measured on another shell, as Ga's and Ge's 3d. Of the shifts in the first two groups, O's 12 were 0.50 eV (32.1%) off. As a test of the frozen core, HSE06's shifts between gas molecules were set against all-electron ΔSCF in PySCF: O 1s was, on average over 15 shifts, 0.02 eV (1%) off. The oxide's binding energies include this model's interface dipole, and are probably too high: against 18 measurements, such stacks' barriers for electrons in our DFT code's HSE06 were 0.8 eV off on average (25%) with oxidised interfaces and 1.3 eV (42%) with stoichiometric ones, mostly too low. In r²SCAN, in two stacks on Ru, a 4 × 4 mesh of k-points lowered the metal's line by 0.12 to 0.13 eV, which can be most of a metal atom's shift, and six of the oxide's by up to 0.06 eV (6% of a shift of 1 eV). In four stacks, twice the area moved eight of the oxide's lines by −0.07 to +0.12 eV. It raised most those whose hole draws part of an electron into the oxide, as happens where the barrier is low. ", "conventions": "A shift is positive where the binding energy is higher, and counts from a layer's mean line in the clean stack: O 1s from that of the monoclinic HfO₂(010). A mean line is that of the layer's regular inner atoms, with their mean initial state and the mean screening of up to three of them. In the oxide they are those 3 to 5.5 Å from the metal, which screens them more than it would a thick film, and so unevenly that this zero is uncertain by a few tenths of an eV. A shift's initial-state part is that of the core's Kohn–Sham level in the ground state, and its final-state part is the rest, which comes from how the hole is screened. Each binding energy is calculated as a difference from the same line in a gas, and put on an absolute scale by the measured O 1s at 539.9 eV in H₂O (as given in Huang, J. Chem. Theory Comput., 20, 7990, 2024). A shift uses no measured value. Bader charges are our DFT code's, in r²SCAN, without the hole. Atoms keep their numbers in the clean stack. A depth counts from the plane that divides two layers, which an interface's own atoms can lie on either side of.", "mean_lines": [{"line": "O 1s", "layer": "monoclinic HfO₂(010)", "inner_atoms": 25, "of_which_a_hole_counts_in_the_mean": 3, "shift_eV": "the zero", "O 1s binding energy from the Fermi level, eV": {"r²SCAN": 531.34, "LAK": 531.37, "PBEsol": 531.31}, "standard_deviation_of_their_initial_state_shifts_in_PBEsol_eV": 0.31, "part of the line that is screening by the other layers, in the continuum model, eV": -0.27}], "atoms_with_a_hole": [{"atom": "O128", "place": "2.0 Å into the monoclinic HfO₂(010) from the electrode's outer plane at interface 1", "bonds_angstrom": {"Hf136": 1.956, "Hf132": 1.99, "Ti114": 2.061}, "bond_angles_degrees": [104, 113, 142], "bader_charge": -1.31, "O 1s shift, eV": {"r²SCAN": -0.32, "LAK": -0.32, "PBEsol": -0.29}, "parts_of_PBEsol's_shift_eV": {"initial_state": -0.16, "final_state": -0.13}, "O 1s binding energy from the Fermi level, eV": {"r²SCAN": 531.02, "LAK": 531.05, "PBEsol": 531.03}, "its_gain_of_electrons_with_the_hole_in_r²SCAN": -0.01}, {"atom": "O146", "place": "2.1 Å into the monoclinic HfO₂(010) from the electrode's outer plane at interface 1", "bonds_angstrom": {"Hf130": 2.103, "Hf134": 2.147, "Hf136": 2.212, "Ti118": 2.226}, "bader_charge": -1.39, "O 1s shift, eV": {"r²SCAN": 0.22, "LAK": 0.23, "PBEsol": 0.23}, "parts_of_PBEsol's_shift_eV": {"initial_state": 0.44, "final_state": -0.21}, "O 1s binding energy from the Fermi level, eV": {"r²SCAN": 531.56, "LAK": 531.6, "PBEsol": 531.55}, "its_gain_of_electrons_with_the_hole_in_r²SCAN": -0.01}, {"atom": "O121", "place": "2.2 Å into the monoclinic HfO₂(010) from the electrode's outer plane at interface 1", "bonds_angstrom": {"Hf133": 2.132, "Hf134": 2.207, "Ti111": 2.299, "Hf131": 2.389, "Hf130": 2.456}, "bader_charge": -1.45, "O 1s shift, eV": {"r²SCAN": 0.58, "LAK": 0.59, "PBEsol": 0.54}, "parts_of_PBEsol's_shift_eV": {"initial_state": 0.96, "final_state": -0.42}, "O 1s binding energy from the Fermi level, eV": {"r²SCAN": 531.92, "LAK": 531.96, "PBEsol": 531.85}, "its_gain_of_electrons_with_the_hole_in_r²SCAN": 0.0}, {"atom": "O147", "place": "4.4 Å into the monoclinic HfO₂(010) from the electrode's outer plane at interface 1", "bonds_angstrom": {"Hf159": 2.061, "Hf132": 2.076, "Hf154": 2.177}, "bond_angles_degrees": [110, 122, 128], "bader_charge": -1.37, "O 1s shift, eV": {"r²SCAN": 0.33, "LAK": 0.36, "PBEsol": 0.29}, "parts_of_PBEsol's_shift_eV": {"initial_state": 0.24, "final_state": 0.05}, "O 1s binding energy from the Fermi level, eV": {"r²SCAN": 531.67, "LAK": 531.72, "PBEsol": 531.6}, "its_gain_of_electrons_with_the_hole_in_r²SCAN": 0.0}, {"atom": "O145", "place": "4.4 Å into the monoclinic HfO₂(010) from the electrode's outer plane at interface 1", "bonds_angstrom": {"Hf157": 2.064, "Hf155": 2.066, "Hf129": 2.156}, "bond_angles_degrees": [109, 113, 130], "bader_charge": -1.34, "O 1s shift, eV": {"r²SCAN": 0.12, "LAK": 0.11, "PBEsol": 0.1}, "parts_of_PBEsol's_shift_eV": {"initial_state": 0.02, "final_state": 0.08}, "O 1s binding energy from the Fermi level, eV": {"r²SCAN": 531.46, "LAK": 531.47, "PBEsol": 531.42}, "its_gain_of_electrons_with_the_hole_in_r²SCAN": 0.0}, {"atom": "O260", "place": "4.3 Å into the monoclinic HfO₂(010) from the electrode's outer plane at interface 2", "bonds_angstrom": {"Hf252": 1.968, "Hf276": 2.006}, "bond_angles_degrees": [140], "bader_charge": -1.33, "O 1s shift, eV": {"r²SCAN": -0.4, "LAK": -0.36, "PBEsol": -0.43}, "parts_of_PBEsol's_shift_eV": {"initial_state": -0.3, "final_state": -0.13}, "O 1s binding energy from the Fermi level, eV": {"r²SCAN": 530.94, "LAK": 531.01, "PBEsol": 530.88}, "its_gain_of_electrons_with_the_hole_in_r²SCAN": 0.0}, {"atom": "O269", "place": "2.2 Å into the monoclinic HfO₂(010) from the electrode's outer plane at interface 2", "bonds_angstrom": {"Ti16": 2.247, "Hf279": 2.271, "Hf273": 2.279, "Hf277": 2.291, "Hf274": 2.5}, "bader_charge": -1.42, "O 1s shift, eV": {"r²SCAN": 0.09, "LAK": 0.07, "PBEsol": 0.15}, "parts_of_PBEsol's_shift_eV": {"initial_state": 0.52, "final_state": -0.37}, "O 1s binding energy from the Fermi level, eV": {"r²SCAN": 531.43, "LAK": 531.44, "PBEsol": 531.46}, "its_gain_of_electrons_with_the_hole_in_r²SCAN": 0.0}], "agreement_of_the_functionals_on_those_shifts": {"margin": 0.1, "all methods": {"on_each_atom's_sign": {"agree": 5, "disagree": 0, "too_close_to_tell": 2}, "on_each_pair's_order": {"agree": 16, "disagree": 0, "too_close_to_tell": 5}}, "LAK against r²SCAN": {"on_each_atom's_sign": {"agree": 6, "disagree": 0, "too_close_to_tell": 1}, "on_each_pair's_order": {"agree": 18, "disagree": 0, "too_close_to_tell": 3}, "mean_difference": 0.00857, "mean_absolute_difference_as_percent_of_the_mean_size": 5.8, "mean_absolute_difference_in_changes_between_atoms_as_percent_of_their_mean_size": 6.2}, "PBEsol against r²SCAN": {"on_each_atom's_sign": {"agree": 5, "disagree": 0, "too_close_to_tell": 2}, "on_each_pair's_order": {"agree": 16, "disagree": 0, "too_close_to_tell": 5}, "mean_difference": -0.00429, "mean_absolute_difference_as_percent_of_the_mean_size": 11.2, "mean_absolute_difference_in_changes_between_atoms_as_percent_of_their_mean_size": 11.0}}, "PBEsol's initial-state shifts of all the O atoms, with no hole": [{"layer": "monoclinic HfO₂(010)", "bonded_to": "two Hf", "atoms": 4, "mean_eV": -0.49, "range_eV": [-1.0, -0.15]}, {"layer": "monoclinic HfO₂(010)", "bonded_to": "three Hf", "atoms": 46, "mean_eV": 0.04, "range_eV": [-0.24, 0.32]}, {"layer": "monoclinic HfO₂(010)", "bonded_to": "four Hf", "atoms": 39, "mean_eV": 0.49, "range_eV": [0.11, 1.16]}, {"layer": "monoclinic HfO₂(010)", "bonded_to": "four Hf and one Ti", "atoms": 2, "mean_eV": 0.74, "range_eV": [0.52, 0.96]}, {"layer": "monoclinic HfO₂(010)", "bonded_to": "three Hf and one Ti", "atoms": 11, "mean_eV": 0.35, "range_eV": [-0.02, 0.74]}, {"layer": "monoclinic HfO₂(010)", "bonded_to": "two Hf and one Ti", "atoms": 10, "mean_eV": -0.23, "range_eV": [-0.64, -0.01]}], "median minutes for one hole on 32 CPUs, with each functional starting from the last one's orbitals": {"PBEsol": 16.4, "r²SCAN": 11.8, "LAK": 18.2}, "run_times": ["single points of the ground state in VASP, in PBEsol, then r²SCAN, then LAK (288 atoms): 6,211 s on 32 vCPUs (AMD EPYC).", "single points with a core hole in VASP, in PBEsol, then r²SCAN, then LAK, 7 runs (288 atoms): 2,114 to 4,925 s each on 32 vCPUs (AMD EPYC, Intel Xeon)."]}